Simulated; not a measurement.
{"title": "Ligand's removal by a hydrogen atom, on β-Si₃N₄(0001) with 6.0 NH₂ and 6.0 NH per nm²: first SiHCl₃ binds at N–H and loses Cl as HCl; and in this step an H atom takes the grafted group's Cl, as HCl", "sort": "ligand's removal by a hydrogen atom", "process": "Steps of this sort occur in a plasma's half-cycle of atomic layer deposition. These molecules and this surface are one of many combinations that were calculated for comparison, and need not be a working process.", "equation": "N–SiHCl₂* + H → N–SiHCl* + HCl", "notation": "A star marks what is bound to the surface. The atoms before a grafted atom count the surface's hydrogens that its ligands have taken, and it may be bonded to more.", "surface": "β-Si₃N₄(0001) with 6.0 NH₂ and 6.0 NH per nm², carrying the product of N–H* + SiHCl₃ → N–SiHCl₂* + HCl. Its Si atom is bonded to one NH of the face's own", "molecules": ["SiHCl₃, trichlorosilane (TCS)", "H, hydrogen atom", "HCl, hydrogen chloride"], "series": [{"series": "on several surfaces: first SiHCl₃ binds at X–H and loses Cl as HCl; and in this step an H atom takes the grafted group's Cl, as HCl", "what_changes": "the surface", "here": "β-Si₃N₄(0001) with 6.0 NH₂ and 6.0 NH per nm²"}, {"series": "on β-Si₃N₄(0001) with 6.0 NH₂ and 6.0 NH per nm²: first SiHL₃ binds at N–H and loses L as HL; and in this step an H atom takes the grafted group's L, as HL", "what_changes": "the ligand L", "here": "Cl"}, {"series": "on β-Si₃N₄(0001) with 6.0 NH₂ and 6.0 NH per nm²: first a precursor of Si binds at N–H and loses Cl as HCl; and in this step an H atom takes the grafted group's Cl, as HCl", "what_changes": "the rest of the precursor", "here": "SiHCl₃"}], "method": {"slab": "The slab was cut from the bulk crystal, with five atomic planes. Its lowest layers are held at the bulk's places, and their cut bonds are capped with H. Its top was annealed with the learned potential PET-MAD-S 1.6, and r²SCAN+rVV10 then chose among several forms. The cell has r²SCAN+rVV10's own lattice constants. The crystal's own narrow channels run straight through the slab, to its held back. For this record DFT relaxed all but the 60 held atoms of the slab's 162 (Si₄₆N₆₉H₄₅Cl₂), in a periodic cell of 13.16 by 13.16 Å at 120° (1.50 nm²) that is 25 Å high. Any DFT that went into making the slab beforehand, as for its lattice constants, was done in our DFT code, another plane-wave PAW code.", "dft": "Plane-wave PAW DFT in VASP 6.6.1, with a cutoff of 500 eV, the Γ point alone, Gaussian smearing of 0.01 eV and a dipole correction. Each gas is one molecule in a box, at the same cutoff. The PAW datasets are VASP's Cl_h, H_GW, N_GW_new and Si, whose projectors are applied in real space on slabs. Structures were converged on r²SCAN+rVV10's own forces, to 0.03 eV/Å unless a doubt says otherwise, by our optimiser, in which a learned potential only chooses the next point. Each energy is then a single point from a fresh start, with its total moment held at a whole number. Where a closed shell on a slab had orbitals that polarise easily, or a narrow gap, a start with opposed moments was tried too, and a triplet if that won, if the gap was narrow or, in r²SCAN+rVV10, if one atom had filled and empty levels close together. A molecule with a small gap was tried at other total moments. Other methods began from r²SCAN+rVV10's moments, and on a slab kept an open shell's total. The lowest state is given, and that search can miss a lower one. The values in HSE06-D3(BJ), rev-vdW-DF2 and RPBE are such single points on r²SCAN+rVV10's structures, and not those methods' own minima or saddles. RPBE has no dispersion term, so can put a state that dispersion binds, as it does a large adsorbed molecule, far too high. Short launches in RPBE start each run, seed its spins, and print the charges of r²SCAN+rVV10's orbitals, which they then hold still. Their energies and forces, of which VASP can warn, aren't used.", "search": "Paths were searched with the potential PET-MAD (PET-MAD-S 1.6, learned from r²SCAN without spin), with D3(BJ) added. From 2 choices of reacting atoms it relaxed 224 poses with the bonds half made, tried to climb from 33 of them to saddles, and drove the bonds from 20 other starts, and found 38 paths, repeats included. 4 of the lowest paths were then tried in DFT. The record gives one that runs downhill from the gas if there is one, and otherwise the lowest, preferring those without side reactions. Each saddle has a negative curvature in DFT, and was followed down on both sides. A lower path, or another reaction altogether, may exist. Any barrier between the gas and the path's start wasn't searched for in DFT.", "clusters": "A value “on a cluster” is the slab's in HSE06-D3(BJ), plus the named method's less HSE06-D3(BJ)'s on H4Cl2NSi, which is cut from each structure around the reacting atoms, with H on its 1 cut bonds. A gas is its own cluster. Those runs are PySCF's, all-electron and scalar-relativistic (X2C), with density fitting and no counterpoise correction. The functionals are in x2c-TZVPPall with added diffuse functions, and the VV10 and rVV10 terms are evaluated on densities that were converged without them. CCSD(T) is on restricted Hartree–Fock orbitals in x2c-TZVPPall, with a frozen core, and without the empty natural orbitals that MP2 and HSE06 hardly fill. MP2 adds those orbitals and the step to x2c-QZVPPall with diffuse functions, without extrapolating. Whatever the cluster leaves out, such as most of a molecule's binding by dispersion, stays the hybrid's. As a test of the cut, the change from r²SCAN+rVV10 to HSE06-D3(BJ) in the barrier differs by 0.11 eV between cluster and slab, or 16% of that value. In six other cases, ωB97M-V's values on a cluster lay a mean 0.07 eV (6%) from its values on the whole slab in our DFT code, mostly binding more, and 0.19 eV (25%) for one adsorption.", "zero_point_terms": "They are harmonic, from the vibrations of 7 atoms at and around the reacting bonds, with all the others held. Each is for r²SCAN+rVV10's own states, and needn't suit a method whose value is between others. DFT's are from central differences of 0.03 Å, which soften the turning of an X–H, so that a free H₂'s or HF's reads up to about 200i cm⁻¹. "}, "known_errors": ["This sort of step hasn't been checked against measurements. Where 17 of our saddles' energies from the gas were set against experiments, mostly for small molecules on silicon and metals, r²SCAN+rVV10 was off by 0.38 eV on average (70% of their mean size), and too low in 16. On the same structures the error was 0.30 eV (55%) in rev-vdW-DF2, 0.28 eV (51%) in RPBE. These checks, and any counts of repeated searches, are from calculations in our DFT code, another code. On our DFT code's structures for 81 cases, VASP's barriers and energies differed from that code's by a mean 0.016 eV in r²SCAN+rVV10 (1.4% of their mean size), by 0.009 eV or less in HSE06-D3(BJ) and RPBE (under 1%), and by 0.031 eV in rev-vdW-DF2 (3%). In the 38 quickest of 64 cases that were repeated whole, r²SCAN+rVV10's values differed by a median 0.013 eV (1%). But three of those searches ended with another path or site, and had values up to fourfold, or 1.5 eV, apart.", "In 97 random steps of this kind, searched with one potential, a second search with twice the tries found a path more than 0.1 eV lower, or one with no barrier, in 16, where barriers averaged 0.9 eV. Three slower ones hadn't ended, and neither search can find a mechanism that wasn't among its routes.", "In our DFT code, a finer k-mesh moved barriers and reaction energies by under 0.01 eV on average (under 1%), and by 0.17 eV at most.", "Energies are electronic ones, extrapolated to no smearing, with no zero-point, thermal or entropy terms and no spin–orbit coupling. They hold for this slab and coverage, and the slab's size wasn't varied for this case."], "doubts": ["Some of these results are doubtful; see the notes after them."], "reacting_bonds": {"site_and_mechanism": "at the ligand's Cl", "bonds_to_form": ["H163–Cl161"], "bonds_to_break": ["Si159–Cl161"]}, "outcome": "One saddle was found on the path.", "values": [{"quantity": "barrier", "definition": "The energy of the saddle less that of the adsorbed complex. The path itself starts 0.06 eV above the latter, and no barrier between those two was calculated.", "eV": {"r²SCAN+rVV10": 0.71, "CCSD(T) on a cluster": 0.96, "HSE06-D3(BJ)": 0.72, "rev-vdW-DF2": 0.53, "RPBE": 0.36, "ωB97M-V on a cluster": 0.96}, "agreement": "The slab's 3 methods with dispersion span 0.19 eV, or 27% of r²SCAN+rVV10's value.", "zero_point_term_to_add_eV": {"r²SCAN+rVV10": 0.01}}, {"quantity": "saddle's energy from the gas", "definition": "The energy of the saddle less that of the reactants apart. It's negative where the saddle lies below the gas's level.", "eV": {"r²SCAN+rVV10": 0.56, "CCSD(T) on a cluster": 0.93, "HSE06-D3(BJ)": 0.69, "rev-vdW-DF2": 0.37, "RPBE": 0.49, "ωB97M-V on a cluster": 0.94}, "agreement": "The slab's 3 methods with dispersion agree on the sign, and span 0.32 eV, or 57% of r²SCAN+rVV10's value. RPBE, without dispersion, has the same sign as r²SCAN+rVV10.", "zero_point_term_to_add_eV": {"r²SCAN+rVV10": 0.05}}, {"quantity": "reverse barrier", "definition": "The energy of the saddle less that of the path's end.", "eV": {"r²SCAN+rVV10": 0.35, "CCSD(T) on a cluster": 0.66, "HSE06-D3(BJ)": 0.48, "rev-vdW-DF2": 0.33, "RPBE": 0.43, "ωB97M-V on a cluster": 0.6}, "agreement": "The slab's 3 methods with dispersion span 0.15 eV, or 43% of r²SCAN+rVV10's value.", "zero_point_term_to_add_eV": {"r²SCAN+rVV10": -0.07}}, {"quantity": "largest rise", "definition": "Each method's own largest rise from one state to a later one, between the reactants and the products, among the states that it calculated. In r²SCAN+rVV10 it's from the adsorbed complex to the saddle.", "eV": {"r²SCAN+rVV10": 0.71, "CCSD(T) on a cluster": 0.96, "HSE06-D3(BJ)": 0.72, "rev-vdW-DF2": 0.53, "RPBE": 0.49, "ωB97M-V on a cluster": 0.96}, "agreement": "The slab's 3 methods with dispersion span 0.19 eV, or 27% of r²SCAN+rVV10's value.", "zero_point_term_to_add_eV": {"r²SCAN+rVV10": 0.01}}, {"quantity": "adsorption energy", "definition": "The energy of the adsorbed complex less that of the reactants apart. It's negative where the gas binds, before it reacts. Only places near the reacting sites were searched.", "eV": {"r²SCAN+rVV10": -0.16, "CCSD(T) on a cluster": -0.03, "HSE06-D3(BJ)": -0.04, "rev-vdW-DF2": -0.16, "RPBE": 0.13, "ωB97M-V on a cluster": -0.03}, "agreement": "The slab's 3 methods with dispersion agree on the sign, and span 0.12 eV, or 75% of r²SCAN+rVV10's value. RPBE, without dispersion, has the opposite sign to r²SCAN+rVV10.", "zero_point_term_to_add_eV": {"r²SCAN+rVV10": 0.04}}, {"quantity": "reaction energy", "definition": "The energy of the products apart less that of the reactants apart. It's negative where the step releases energy. The surface after was relaxed from this path's end, and may not be in its lowest form.", "eV": {"r²SCAN+rVV10": 0.35, "CCSD(T) on a cluster": 0.41, "HSE06-D3(BJ)": 0.37, "rev-vdW-DF2": 0.18, "RPBE": 0.01, "ωB97M-V on a cluster": 0.47}, "agreement": "The slab's 3 methods with dispersion agree on the sign, and span 0.19 eV, or 54% of r²SCAN+rVV10's value.", "zero_point_term_to_add_eV": {"r²SCAN+rVV10": 0.11}}, {"quantity": "reaction energy before anything leaves", "definition": "The energy of the path's end less that of the reactants apart.", "eV": {"r²SCAN+rVV10": 0.2, "CCSD(T) on a cluster": 0.27, "HSE06-D3(BJ)": 0.21, "rev-vdW-DF2": 0.04, "RPBE": 0.05, "ωB97M-V on a cluster": 0.33}, "agreement": "The slab's 3 methods with dispersion agree on the sign, and span 0.17 eV, or 85% of r²SCAN+rVV10's value. RPBE, without dispersion, has the same sign as r²SCAN+rVV10.", "zero_point_term_to_add_eV": {"r²SCAN+rVV10": 0.12}}, {"quantity": "desorption energy of what leaves", "definition": "The energy of the products apart less that of the path's end. It includes the surface's relaxation afterwards, and no barrier to it was searched for.", "eV": {"r²SCAN+rVV10": 0.15, "CCSD(T) on a cluster": 0.14, "HSE06-D3(BJ)": 0.16, "rev-vdW-DF2": 0.14, "RPBE": -0.04, "ωB97M-V on a cluster": 0.14}, "agreement": "The slab's 3 methods with dispersion agree on the sign, and span 0.02 eV, or 13% of r²SCAN+rVV10's value. RPBE, without dispersion, has the opposite sign to r²SCAN+rVV10.", "zero_point_term_to_add_eV": {"r²SCAN+rVV10": -0.01}}], "rate_constants": {"about": "log₁₀ of rates in s⁻¹ over one saddle at one site, by harmonic transition-state theory. Each takes its method's energies, and r²SCAN+rVV10's quantum vibrations of the atoms that the zero-point terms cover, with those under 50 cm⁻¹ raised to that. The spread is that of the methods with dispersion. It isn't the whole error, since tunnelling, other paths, anharmonic motion and the other atoms' entropy are left out. None is given where a barrier is too low for the theory, or from a molecule that the method binds by under 3kT. They haven't been checked against measurements, and aren't rates of growth or etching.", "tables": [{"of": "From the gas over the saddle. It's for a free site and an ideal gas at 1 Torr, and holds while adsorbed molecules mostly desorb again. None is given where they would mostly fill the site.", "rates": [{"celsius": 100, "log10_per_second": {"r²SCAN+rVV10": -2.4, "CCSD(T) on a cluster": -7.5, "HSE06-D3(BJ)": -4.2, "rev-vdW-DF2": 0.1, "RPBE": -1.5, "ωB97M-V on a cluster": -7.6}, "spread_in_decades": 7.7}, {"celsius": 200, "log10_per_second": {"r²SCAN+rVV10": -0.7, "CCSD(T) on a cluster": -4.7, "HSE06-D3(BJ)": -2.1, "rev-vdW-DF2": 1.3, "RPBE": 0.0, "ωB97M-V on a cluster": -4.8}, "spread_in_decades": 6.1}, {"celsius": 300, "log10_per_second": {"r²SCAN+rVV10": 0.4, "CCSD(T) on a cluster": -2.9, "HSE06-D3(BJ)": -0.8, "rev-vdW-DF2": 2.0, "RPBE": 1.0, "ωB97M-V on a cluster": -3.0}, "spread_in_decades": 5.0}, {"celsius": 400, "log10_per_second": {"r²SCAN+rVV10": 1.1, "CCSD(T) on a cluster": -1.6, "HSE06-D3(BJ)": 0.2, "rev-vdW-DF2": 2.6, "RPBE": 1.6, "ωB97M-V on a cluster": -1.7}, "spread_in_decades": 4.3}]}, {"of": "From the adsorbed complex over the saddle. The molecule can desorb instead, so this doesn't rank gases by how readily they react.", "rates": [{"celsius": 100, "log10_per_second": {"r²SCAN+rVV10": 2.9, "CCSD(T) on a cluster": null, "HSE06-D3(BJ)": null, "rev-vdW-DF2": 5.5, "RPBE": null, "ωB97M-V on a cluster": null}}]}, {"of": "Backwards from the path's end over the saddle. The molecule can desorb instead, so this doesn't rank gases by how readily they react.", "rates": [{"celsius": 100, "log10_per_second": {"r²SCAN+rVV10": 7.6, "CCSD(T) on a cluster": 3.5, "HSE06-D3(BJ)": 5.9, "rev-vdW-DF2": 8.0, "RPBE": null, "ωB97M-V on a cluster": 4.2}, "spread_in_decades": 4.5}, {"celsius": 200, "log10_per_second": {"r²SCAN+rVV10": 8.4, "CCSD(T) on a cluster": 5.1, "HSE06-D3(BJ)": 7.0, "rev-vdW-DF2": 8.6, "RPBE": null, "ωB97M-V on a cluster": null}}]}]}, "notes": ["A separate search over sites and conformers found no product of this equation alone that lies more than 0.05 eV below this path's.", "HSE06-D3(BJ)'s exact exchange is on VASP's coarser grid (PRECFOCK = Fast). "], "states": {"about": "All of these are r²SCAN+rVV10's, unless a key names another method. An atom's number is its place in the cell, and a bonded neighbour is any atom within about 1.3 times the sum of the covalent radii, which at a saddle can be a mere contact. Energies count from the surface before the step, with any arriving gas far away. An imaginary wavenumber is from DFT's curvature along a direction that the optimiser's model gave, so its size is roughly a lower limit. Stiff vibrations are the harmonic ones above 1300 cm⁻¹, of the atoms around the reacting bonds alone. An atom's moment is that within its Voronoi cell. A slab's gap and edges are those of the whole thin slab at its k-points, surface states and underside included, so they aren't the material's own. Where a molecule has no bound empty level, its LUMO is a state of its box. The dipole is the whole cell's, and is positive where its positive end is on top. Bader's charges are from VASP's smooth valence density, in basins that critic2 found, and in tests lay up to 0.23 e from those of our DFT code (about 6% of Si's, and 10% of H's). ", "in_order": [{"state": "the surface before the step", "is": "a minimum", "lengths_Å": {"Si159–Cl161": 2.07}, "stiff_vibrations_per_cm": [2256, 3192], "bonded_neighbours_Å": {"Si159": "H160 1.47, N134 1.67, Cl162 2.05, Cl161 2.07", "Cl161": "Si159 2.07"}, "bader_charges_e": {"Si159": 2.88, "Cl161": -0.77}, "gap_eV": {"r²SCAN+rVV10": 4.03, "HSE06-D3(BJ)": 4.51}, "band_edges_from_the_vacuum_eV": {"r²SCAN+rVV10": {"highest_filled": -4.84, "lowest_empty": -0.8}, "HSE06-D3(BJ)": {"highest_filled": -5.45, "lowest_empty": -0.94}}, "dipole_e_Å": 0.26}, {"state": "the arriving gas", "is": "an atom of H", "bonded_neighbours_Å": {"H163": "none"}, "bader_charges_e": {"H163": 0.0}, "moments_muB": {"molecule": 1.0, "H163": 1.0}}, {"state": "the adsorbed complex", "is": "a minimum off the path, the lowest that was found with the gas whole, which may lie at another site", "energy_eV": -0.16, "lengths_Å": {"H163–N133": 2.52, "H163–H124": 2.15}, "stiff_vibrations_per_cm": [2258, 3203], "bonded_neighbours_Å": {"H124": "N100 1.02", "N133": "H136 1.01, H138 1.01, Si85 1.73", "H163": "none"}, "bader_charges_e": {"H124": 0.46, "N133": -1.65, "H163": -0.04}, "moments_muB": {"cell": 1.0, "H163": 0.83}, "gap_eV": {"r²SCAN+rVV10": 2.5, "HSE06-D3(BJ)": 3.77}, "dipole_e_Å": 0.24}, {"state": "the path's start", "is": "a minimum", "energy_eV": -0.1, "lengths_Å": {"H163–Cl161": 3.7, "Si159–Cl161": 2.05}}, {"state": "the saddle", "is": "a saddle", "energy_eV": 0.56, "lengths_Å": {"H163–Cl161": 1.48, "Si159–Cl161": 2.42}, "angles_deg": {"Si159–Cl161–H163": 172}, "imaginary_wavenumber_per_cm": 300, "stiff_vibrations_per_cm": [2199, 3147], "bonded_neighbours_Å": {"Si159": "H160 1.48, N134 1.67, Cl162 2.06, Cl161 2.42", "Cl161": "H163 1.48, Si159 2.42", "H163": "Cl161 1.48"}, "bader_charges_e": {"Si159": 2.48, "Cl161": -0.48, "H163": 0.09}, "moments_muB": {"cell": 1.0, "H163": 0.4, "Si159": 0.33}, "gap_eV": {"r²SCAN+rVV10": 2.01, "HSE06-D3(BJ)": 2.35}, "dipole_e_Å": 0.22}, {"state": "the path's end", "is": "a minimum", "energy_eV": 0.2, "lengths_Å": {"H163–Cl161": 1.28, "Si159–Cl161": 3.77}, "stiff_vibrations_per_cm": [2144, 2930, 3236], "bonded_neighbours_Å": {"Si159": "H160 1.49, N134 1.69, Cl162 2.09", "Cl161": "H163 1.28", "H163": "Cl161 1.28"}, "bader_charges_e": {"Si159": 2.12, "Cl161": -0.3, "H163": 0.29}, "moments_muB": {"cell": 1.0, "Si159": 0.64}, "gap_eV": {"r²SCAN+rVV10": 2.1, "HSE06-D3(BJ)": 2.74}, "dipole_e_Å": 0.36}, {"state": "the surface after the step", "is": "a minimum", "stiff_vibrations_per_cm": [2147, 3217], "bonded_neighbours_Å": {"Si159": "H160 1.49, N134 1.69, Cl162 2.09"}, "bader_charges_e": {"Si159": 2.11}, "moments_muB": {"cell": 1.0, "Si159": 0.67}, "gap_eV": {"r²SCAN+rVV10": 2.17, "HSE06-D3(BJ)": 2.82}, "band_edges_from_the_vacuum_eV": {"r²SCAN+rVV10": {"highest_filled": -4.77, "lowest_empty": -2.6}, "HSE06-D3(BJ)": {"highest_filled": -5.32, "lowest_empty": -2.5}}, "dipole_e_Å": 0.31}, {"state": "the leaving gas", "is": "a molecule of HCl", "lengths_Å": {"H163–Cl161": 1.28}, "stiff_vibrations_per_cm": [2975], "bonded_neighbours_Å": {"Cl161": "H163 1.28", "H163": "Cl161 1.28"}, "bader_charges_e": {"Cl161": -0.29, "H163": 0.29}, "homo_lumo_gap_eV": {"r²SCAN+rVV10": 7.8, "HSE06-D3(BJ)": 8.31}}]}, "structures": {"about": "Positions in Å of the reacting groups and the atoms that hold them, with the vacuum along +z. The slab is periodic in its plane, so two bonded atoms may be printed a cell apart. The minima and saddles are r²SCAN+rVV10's.", "the path's start": "N134 1.95 8.89 14.40; Si159 2.01 9.34 16.01; H160 1.30 10.58 16.33; Cl161 1.23 7.83 17.17; Cl162 3.94 9.63 16.70; H163 -2.08 6.55 16.12", "the saddle": "N134 1.99 8.90 14.39; Si159 2.05 9.27 16.02; H160 1.95 10.73 16.29; Cl161 0.23 8.04 17.04; Cl162 3.76 8.57 16.93; H163 -0.90 7.19 17.48", "the path's end": "N134 1.98 8.92 14.42; Si159 2.15 9.35 16.04; H160 2.19 10.83 16.19; Cl161 -0.55 7.08 17.36; Cl162 3.96 8.65 16.82; H163 -1.44 6.17 17.55"}, "notes_on_the_results": {"doubts": ["Another proposed path, which might be lower, came to nothing in DFT. It reacted in another way first."]}, "run_times": ["search for the lowest product with the learned potential PET-MAD and D3(BJ), 2 runs (163 to 164 atoms): 402 to 613 s each on 16 vCPUs (AMD EPYC, Intel Xeon).", "first guesses at the step's saddles with the learned potential PET-MAD and D3(BJ) (164 atoms): 1,005 s on 16 vCPUs (AMD EPYC).", "relaxations with a learned potential, and not DFT (162 atoms): 35 s on one shared H100.", "checks of the proposed structures with the learned potential PET-MAD and D3(BJ) (164 atoms): 53 s on 8 vCPUs (AMD EPYC).", "search for the step's paths with the learned potential PET-MAD and D3(BJ) (163 atoms): 4,535 s on 16 vCPUs (AMD EPYC).", "single points of a molecule or a capped cluster in HSE06-D3(BJ), ωB97M-V, r²SCAN+rVV10, in a triple-zeta basis, in PySCF, 7 runs (1 to 8 atoms): 4 to 104 s each on 8 vCPUs (AMD EPYC, Intel Xeon).", "CCSD(T) of a molecule or a capped cluster in a triple-zeta basis, with MP2 in a quadruple-zeta one, in PySCF, 4 runs (1 to 7 atoms): 3 to 34 s each on 8 vCPUs (AMD EPYC, Intel Xeon).", "CCSD(T) of a molecule or a capped cluster in a triple-zeta basis, with MP2 in a quadruple-zeta one, in PySCF, 3 runs (8 atoms): 78 to 462 s each on 16 vCPUs (AMD EPYC)."]}